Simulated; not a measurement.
{"formula": "BaSi7P10", "space_group": "P1", "property": "surface energy and band edges", "of": {"face": "(0 1 0)", "terminations": ["half a plane of P, with P at 0.56 Å and P at 1.20 Å beneath it as cut", "half a plane of P, with BaSi at 0.63 Å beneath it as cut"]}, "method": {"name": "r²SCAN on a slab", "program": "dft"}, "notes": ["The cut leaves half of one plane on each side, and a face that ends in a whole plane can have very different values.", "The cut breaks 10.9 Ba–P (3.44 to 3.66 Å) and 5.0 Si–P (2.25 to 2.30 Å) bonds per nm², for the two new faces together.", "The slab's two sides differ, so its energy and stress are their means, and any pair of numbers is in the order of the terminations.", "The slab is bare and stoichiometric. A learned potential (PET-OMat) chose its cut."], "caution": "Some of these results are doubtful; see the notes after them.", "structure": {"cell": {"a": 6.218, "b": 8.157, "c": 8.203, "alpha": 106.8, "beta": 98.75, "gamma": 105.32}, "sites": [["Ba", "1a", -0.002, 0.0011, 0.0004], ["Si", "1a", 0.0407, 0.825, 0.4482], ["Si", "1a", 0.2354, 0.586, 0.0878], ["Si", "1a", 0.4145, 0.2986, 0.7394], ["Si", "1a", 0.4861, 0.6427, 0.5236], ["Si", "1a", 0.5692, 0.0114, 0.3634], ["Si", "1a", 0.6651, 0.3833, 0.1722], ["Si", "1a", 0.9463, 0.4645, 0.6196], ["P", "1a", 0.1008, 0.3566, 0.8182], ["P", "1a", 0.2087, 0.7265, 0.6459], ["P", "1a", 0.2784, 0.092, 0.4575], ["P", "1a", 0.3527, 0.4327, 0.2535], ["P", "1a", 0.4493, 0.8453, 0.0837], ["P", "1a", 0.5436, 0.1678, 0.9136], ["P", "1a", 0.6659, 0.554, 0.7262], ["P", "1a", 0.7554, 0.9069, 0.5576], ["P", "1a", 0.8352, 0.255, 0.3486], ["P", "1a", 0.9178, 0.6393, 0.1659]], "relaxed_in": "r²SCAN", "starting_structure": "a calculated one from the Open Quantum Materials Database", "slab": {"atoms": 108, "thickness_A": 22.1, "surface_cell": {"a": 8.2, "b": 12.44, "gamma": 98.7}}}, "values": {"mean_surface_energy_J_per_m2": null, "ionisation_energy_eV": null, "electron_affinity_eV": null}, "ground_state": {"method": "r²SCAN", "program": "dft", "energy_above_hull_meV_per_atom": 0, "magnetic_order": "none"}, "notes_on_the_results": {"notes": ["As cut, the slab has an electric field inside, from a polar cut or from charge that passes between its sides, and it wasn't relaxed. Another termination of this face needn't have one. Such a field tilts a slab's levels, and makes its energy depend on its thickness. So its figures are unreliable, and none is given as a value.", "The remaining notes are on the crystal's structure and ground state.", "At its size, the gap in r²SCAN is typically 20 to 40% too narrow, by our tests, and can be under half the real one."], "on_the_method": {"known_error": "None applies, since it gives no value."}}, "run_times": {"this_property": ["The learned potential PET-OMat, first guess at the structure, which DFT may not use (18 atoms): 11 s on 4 vCPUs (AMD EPYC).", "The learned potential PET-OMat, screening and relaxations of candidate slabs, 6 runs (at most 128 atoms): from 70 s (1 face) to 10 min (20 faces) on 16 vCPUs, summing to 18 min.", "r²SCAN single point, 51 runs: from 8 s (18 atoms, 54 k-points) to 6.8 min (108 atoms, 36 k-points, cell with vacuum) on 16 vCPUs (AMD EPYC), summing to 94 min.", "r²SCAN single point (18 atoms, 36 k-points): 25 s on 4 vCPUs (AMD EPYC).", "r²SCAN relaxation in a fixed cell, 8 runs (cell with vacuum): from 31 s (36 atoms, 6 k-points, 7 steps) to 3.6 min (108 atoms, 15 k-points, 7 steps) on 16 vCPUs (AMD EPYC), summing to 14 min.", "HSE06 single point with band energies (18 atoms, 45 k-points, bands at 5 k-points): 38 s on 32 vCPUs (AMD EPYC).", "r²SCAN single point with band energies, 2 runs: 8 s (18 atoms, 45 k-points, bands at 1 k-point) and 50 s (54 atoms, 15 k-points, bands at 17 k-points, cell with vacuum) on 16 vCPUs (AMD EPYC).", "r²SCAN single point with band energies (18 atoms, 36 k-points, bands at 1 k-point): 26 s on 4 vCPUs (AMD EPYC).", "HSE06 single point, 2 runs (6 k-points, cell with vacuum): 4.0 min (36 atoms) and 36 min (72 atoms) on 16 vCPUs (AMD EPYC).", "HSE06 single point (72 atoms, 8 k-points, cell with vacuum): 43 min on 32 vCPUs (AMD EPYC).", "Together these used 68 vCPU-hours.", "These runs were for 11 cuts of its faces together."]}}